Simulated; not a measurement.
{"formula": "MoCoZn2", "space_group": "P4mm", "property": "relaxed structure and formation energy", "method": {"name": "r²SCAN", "program": "dft", "known_error": "On magnetic metals in our tests, it missed measured formation enthalpies by 0.08 eV per atom and volumes by 2% on average. Its competing phases and elements may have used any of our builds. Put on one zero, their energies agreed within 0.13 meV per atom in nine of ten, but about one magnetic run in fifty ended in another state."}, "notes": ["A learned potential took the relaxation's first steps, and DFT finished it. No distortion of lower symmetry was looked for, except any that an order of spins or orbitals brings, so the crystal may be unstable against one.", "The hull is built from a list of measured and predicted phases of these elements, in the same method. Most of those were relaxed by a learned potential and then loosely by DFT, which in a few left the potential's cell as it was.", "In our tests the cohesive energies of 22 transition metals missed by 0.4 eV per atom on average, and a compound carries its elements' errors in proportion.", "The states at the Fermi level are averaged over about 0.1 eV.", "A label such as Zn1 counts that element's sites, in the structure's order.", "The formation energy is relative to bcc Mo, ferromagnetic fcc Co (lower in r²SCAN than its usual form) and hcp Zn.", "Our list of phases has no other structure of this formula, so none was compared.", "r²SCAN puts the magnetic metals Cr, Fe and Co too low in energy beside many of their compounds, so one that has been made can seem unstable, most of all where that element is among its competing phases. In our tests, the formation energies of CoSb, Co₂P, Zr₂Co, HfCo₂, FeGe, FeSi and Cr₃Si lay about 0.1 to 0.2 eV per atom above measured ones, but those of Pt's alloys with Cr or Fe (CrPt₃, FePt, FePt₃ and Fe₃Pt) lay about as far below.", "r²SCAN can give a metal moments that are too large, or that the real one lacks, and can choose the wrong order."], "values": {"formation_energy_eV_per_atom": 0.011, "energy_above_hull_meV_per_atom": 67, "cohesive_energy_eV_per_atom": 3.31, "band_gap_eV": 0.0, "states_at_fermi_level_per_eV_per_atom": 0.29, "unenhanced_sommerfeld_coefficient_mJ_per_K2_per_mol_of_atoms": 0.69, "density_g_per_cm3": 8.9, "volume_Å3_per_atom": 13.33, "magnetic_order": "antiferromagnetic", "kind_of_order_is_decided_in_this_method": true, "net_moment_μB_per_formula_unit": 0.0, "dimensions_of_bonding": 3, "is_polar": true, "nearest_neighbours_Å": {"Co–Zn": 2.51, "Mo–Co": 2.56, "Zn–Zn": 2.65}, "neighbours": {"Mo": "4 Co at 2.56 Å, 4 Zn at 2.76 Å and 4 Mo at 2.77 Å [cuboctahedron]", "Co": "4 Zn at 2.51 Å, 4 Mo at 2.56 Å and 4 Co at 2.77 Å [cuboctahedron]", "Zn1": "4 Co at 2.51 Å and 8 Zn (4 at 2.65 and 4 at 2.77 Å) [cuboctahedron]", "Zn2": "8 Zn (4 at 2.65 and 4 at 2.77 Å) and 4 Mo at 2.76 Å [cuboctahedron]"}, "lowest_mixture_of_other_formulas": [{"formula": "Co2Zn3", "space_group": "P4_132", "share_of_atoms": 0.625, "formation_energy_eV_per_atom": -0.069, "structure_is_from": "our own calculations"}, {"formula": "Mo", "share_of_atoms": 0.208}, {"formula": "MoZn3", "space_group": "Pm-3m", "share_of_atoms": 0.167, "formation_energy_eV_per_atom": -0.078, "structure_is_from": "OQMD"}], "energy_above_that_mixture_meV_per_atom": 67}, "structure": {"cell": {"a": 2.772, "c": 6.941}, "sites": [["Mo", "1a", 0, 0, 0], ["Co", "1b", 0.5, 0.5, 0.2371], ["Zn", "1a", 0, 0, 0.4634], ["Zn", "1b", 0.5, 0.5, 0.7196]], "relaxed_in": "r²SCAN", "before_relaxation": {"source": "a calculated one from the Alexandria database", "space_group": "P4mm", "cell": {"a": 2.785, "c": 7.002}, "sites": [["Mo", "1a", 0, 0, 0], ["Co", "1b", 0.5, 0.5, 0.2311], ["Zn", "1a", 0, 0, 0.4556], ["Zn", "1b", 0.5, 0.5, 0.7209]]}}, "run_times": {"relaxation_and_ground_state": ["The learned potential PET-OMat, first guess at the structure, which DFT may not use (4 atoms): 12 s on 4 vCPUs (AMD EPYC).", "r²SCAN single point, 11 runs: from 7 s (4 atoms, 192 k-points, spin-polarised) to 39 s (16 atoms, 200 k-points, spin-polarised, light settings) on 4 vCPUs (AMD EPYC), summing to 2.8 min.", "r²SCAN single point, 4 runs (spin-polarised): from 19 s to 26 s (both of those: 8 atoms, 1,944 k-points) on 16 vCPUs, summing to 88 s.", "r²SCAN relaxation (4 atoms, 726 k-points, spin-polarised, 6 steps): 21 s on 4 vCPUs (AMD EPYC).", "r²SCAN relaxation, 4 runs (spin-polarised): from 12 s (8 atoms, 384 k-points, 5 steps) to 27 s (4 atoms, 3,888 k-points, 6 steps) on 16 vCPUs (AMD EPYC), summing to 73 s.", "r²SCAN single point with band energies (8 atoms, 1,944 k-points, bands at 205 k-points, spin-polarised): 28 s on 16 vCPUs (AMD EPYC).", "Together these used 64 vCPU-minutes."]}}